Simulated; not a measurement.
{"step": "CH3C(CH3)NH2* → CH3C(CH2)NH2* + H*", "face": "Rh(111)", "about": "Part of a network of reactions for the thermal atomic layer deposition of Rh on itself. The slab was cut from the crystal at rev-vdW-DF2's lattice (a = 3.811 Å), and is 6.6 Å thick, with its lowest 50% of atoms held. In rev-vdW-DF2's tests of this slab with Cl, CO and an adatom, a finer k-mesh than the energies' moved an energy of adsorption by up to 0.01 eV (0.6%), a wider cell (where the site was the same) by 0.04 eV (2.1%), and more held layers by 0.06 eV (3.0%), where the percentages are of those energies' mean size. The clean slab has no moment in rev-vdW-DF2, but r²SCAN+rVV10 has a magnetic state that is 3 meV an atom lower, which isn't used.", "method": "Plane-wave PAW DFT in our DFT code. rev-vdW-DF2 made the structures and vibrations, from starts that learned potentials proposed, and r²SCAN+rVV10, optB88-vdW and RPBE are single points on those structures. optB88-vdW is close kin to rev-vdW-DF2, so their agreement shows little, and RPBE has no dispersion, so it binds large fragments too weakly. A star marks what is adsorbed. Each fragment is alone in its cell on a clean face, where a film that grows is crowded and rough. Energies are electronic, with no zero-point energy unless they say so. The slab is Rh64, with its lowest 32 atoms held, in a cell of 1.01 nm² by 25 Å, with a dipole correction. Its k-mesh is 2×2 shifted for structures and 3×3 shifted for energies, which are extrapolated from a Gaussian smearing of 0.2 eV. Each energy had a search for lower electronic states. rev-vdW-DF2's also tested for a magnet, and the other methods have spin only where it found one. Wavenumbers are with the slab held still, so by the reduced mass the stretch of a bond to one of its atoms is too low, by up to about half where that atom is much the lighter. Reactants and products are each at their lowest found, and apart, from runs that aren't among those timed here. Atoms count as bonded within 1.22 times the sum of their covalent radii plus 0.1 Å, and hollows of different stacking aren't told apart.", "search": "The learned potential PET-MAD began 18 scans and 40 guesses with the bonds half made, and refined the lowest, which it also tried at 24 other places. Another learned potential climbed from 32 copies of the lowest tops. DFT tried 3 of the lowest paths, and a lower one may exist. Moves between sites and conformers are taken to be faster than the step. One calculator jumped between all these structures, which is the likely cause of any warning on its trajectory's energy.", "known_errors": ["Against 15 barriers of small molecules on Ru, Rh, Ir and NiAl, derived from measurements (three are those of functionals that match molecular beams, one of them RPBE), the mean absolute error was 0.41 eV (46% of the mean size) in rev-vdW-DF2, 0.50 (55%) in r²SCAN+rVV10, 0.35 (39%) in optB88-vdW and 0.16 (18%) in RPBE. On average rev-vdW-DF2 put the 7 from the gas 0.56 eV (77%) too low, the 5 splittings on the surface 0.29 eV (31%) too low and the 3 recombinations 0.28 eV (22%) too high. In rev-vdW-DF2, 29 differences between them of over 0.2 eV (0.87 on average) were 58% off, and 86% had the right sign. So rev-vdW-DF2 missed our pass mark (0.2 eV and 25%, with differences under 50% off and 85% right in sign). RPBE met it. Trends between faces are barely tested. No measured case had a halogen, a precursor or a large ligand, or was on Mo or a silicide.", "A random 162 steps were searched again on PET-MAD alone, about three times as hard and from another seed. In rev-vdW-DF2 its top was over 0.1 eV lower (about 14% of a typical barrier) in 24, and that much higher in 11. Only 10 of the lower ones were converged saddles that lead to the products, and those were at most 0.5 eV lower.", "As a test of the program alone, VASP made r²SCAN+rVV10 single points on the same structures for 1099 steps of smaller fragments without spin. Its barriers differed from our DFT code's by a mean 0.004 eV (0.6% of their mean size), and by at most 0.03."], "outcome": "The top is a saddle that was converged on DFT's forces, with a negative curvature along its mode. DFT relaxations from its two sides gave the structures before and after it. Those could stop at 0.05 eV/Å, so either may be a shelf and no true minimum.", "top_above_the_reactants_eV": {"rev-vdW-DF2": 0.57, "r²SCAN+rVV10": 0.56, "optB88-vdW": 0.69, "RPBE": 0.71, "range": "0.15 eV, 24% of their mean size (0.13 eV without RPBE)"}, "reaction_energy_eV": {"rev-vdW-DF2": -0.22, "r²SCAN+rVV10": -0.31, "optB88-vdW": -0.12, "RPBE": -0.07, "range": "0.24 eV, 133% of their mean size (0.19 eV without RPBE)", "signs": "agree"}, "rates": {"about": "By transition-state theory, at kT/h over the highest in free energy of the top and the two sides, with no tunnelling, diffusion or count of equivalent paths. Where two fragments meet, a constant is per site, and is to be multiplied by both coverages. The adsorbate's atoms vibrate harmonically on a rigid slab, with imaginary modes and those under 50 cm⁻¹ raised to that, which understates the entropy of what is loosely bound.", "°C": [200, 300, 400], "forward": {"rev-vdW-DF2_zero_point_change_to_the_top_eV": -0.15, "rev-vdW-DF2_prefactor_over_the_top_at_300_°C_per_s": "4.5e+12", "log10_rate_constant_per_s": {"rev-vdW-DF2": [8.1, 9.0, 9.6], "r²SCAN+rVV10": [8.2, 9.0, 9.6], "optB88-vdW": [6.9, 8.0, 8.7], "RPBE": [6.6, 7.7, 8.5], "range": [1.6, 1.3, 1.1], "range_without_RPBE": [1.3, 1.0, 0.9]}}, "backward": {"rev-vdW-DF2_zero_point_change_to_the_top_eV": -0.02, "rev-vdW-DF2_prefactor_over_the_top_at_300_°C_per_s": "9.6e+12", "log10_rate_constant_per_s": {"rev-vdW-DF2": [4.7, 6.2, 7.3], "r²SCAN+rVV10": [3.8, 5.5, 6.6], "optB88-vdW": [4.5, 6.1, 7.1], "RPBE": [4.8, 6.3, 7.3], "range": [1.0, 0.8, 0.7], "range_without_RPBE": [0.9, 0.7, 0.7]}}}, "in_rev-vdW-DF2": {"apart": {"CH3C(CH3)NH2*": "C to 1 Rh; N to 1 Rh", "CH3C(CH2)NH2*": "C to 1 Rh (×2); N to 1 Rh", "H*": "H to 3 Rh"}, "along_the_path": {"before": {"eV_against_the_top_on_the_structures_mesh": -0.56, "parting_C1–H2_Å": 1.11, "bonded": "C to 1 Rh; N to 1 Rh"}, "top": {"eV_against_the_top_on_the_structures_mesh": 0.0, "parting_C1–H2_Å": 1.45, "bonded": "C to 1 Rh (×2); H to 1 Rh; N to 1 Rh"}, "after": {"eV_against_the_top_on_the_structures_mesh": -0.74, "parting_C1–H2_Å": 2.54, "bonded": "C to 1 Rh (×2); H to 3 Rh; N to 1 Rh"}}, "at_the_top": {"bonds_to_the_slab_Å": {"C1–Rh(s)": [2.26], "H2–Rh(s)": [1.65], "C5–Rh(s)": [2.12], "N10–Rh(s)": [2.11]}, "own_bonds_Å": {"C1–C5": 1.51, "C5–C6": 1.52, "C5–N10": 1.48}, "bader_charge_e": 0.05, "bader_charges_e": {"C1": -0.12, "C5": 0.23, "C6": 0.02, "N10": -0.95}, "work_function_eV": {"clean": 5.43, "with_it": 4.22}, "d_band_centre_of_the_bonded_atoms_when_clean_eV": -1.77, "largest_move_of_a_slab_atom_Å": 0.16, "wavenumbers_cm-1": "851i 104 117 133 162 210 270 346 361 452 489 609 616 760 788 922 953 1008 1030 1039 1111 1187 1234 1344 1396 1416 1428 1551 1772 2873 2926 2976 2987 3018 3288 3380", "structure_Å": "C1 0.00 0.00 2.26; H2 -0.72 -0.87 1.35; H3 0.13 -0.94 2.82; H4 -0.77 0.60 2.77; C5 1.33 0.68 2.10; C6 2.38 0.28 3.13; H7 2.59 -0.80 3.06; H8 2.02 0.50 4.15; H9 3.33 0.81 2.96; N10 1.10 2.14 2.09; H11 1.94 2.66 2.39; H12 0.30 2.44 2.66; Rh(s) -0.62 0.21 0.10; Rh(s) 2.07 0.24 0.16; Rh(s) 0.76 2.59 0.06"}}, "run_times": ["a search for a fragment's poses with the learned potential PET-MAD (76 atoms): 444 s on 16 vCPUs (AMD EPYC).", "a search for a step's saddles with the learned potential PET-MAD (76 atoms): 1,456 s on 16 vCPUs (AMD EPYC).", "rev-vdW-DF2 search for a saddle and its ends in our DFT code, with the learned potential PET-MAD choosing the steps, 2 runs (76 atoms): 396 to 586 s each on 16 vCPUs (AMD EPYC).", "rev-vdW-DF2 relaxation of a slab in our DFT code (64 atoms): 27 s on 16 vCPUs (AMD EPYC).", "rev-vdW-DF2 single point on a slab in our DFT code, with a search for lower electronic states, 3 runs (64 to 76 atoms): 18 to 505 s each on 16 vCPUs (AMD EPYC).", "r²SCAN+rVV10 single point on a slab in our DFT code, with a search for lower electronic states, 2 runs (64 to 76 atoms): 101 to 197 s each on 16 vCPUs (AMD EPYC).", "optB88-vdW single point on a slab in our DFT code, with a search for lower electronic states, 2 runs (64 to 76 atoms): 40 to 94 s each on 16 vCPUs (AMD EPYC).", "RPBE single point on a slab in our DFT code, with a search for lower electronic states, 2 runs (64 to 76 atoms): 29 to 58 s each on 16 vCPUs (AMD EPYC).", "searches for saddles and their ends with a learned potential, and not DFT (76 atoms): 17 s on one shared H100.", "rev-vdW-DF2 force constants of an adsorbate by finite differences in our DFT code, 2 runs (76 atoms): 677 to 757 s each on 16 vCPUs (AMD EPYC)."]}